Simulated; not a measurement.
{"formula": "Sn2Se3S", "space_group": "Pm", "property": "spin–orbit splittings at the band edges", "method": {"name": "r²SCAN with spin–orbit coupling", "program": "dft", "known_error": "In our tests on 11 semiconductors with no atom heavier than tellurium, r²SCAN's split-off energies were typically 5% under the measured ones (in Carrier and Wei, arXiv:cond-mat/0403409), while its gaps are usually too narrow, and its spin splittings have had only one test against measurement (Sakano et al., arXiv:1205.3005)."}, "notes": ["The bands, and so the gap, were made self-consistent with spin–orbit coupling, with no atom moved.", "Coordinates of k are in the reciprocal axes of the conventional cell."], "caution": "The crystal's structure or ground state is in some doubt; see the notes after the results.", "values": {"r²SCAN_gap_without_the_coupling_eV": 1.0, "r²SCAN_gap_with_the_coupling_eV": 0.96, "valence_top_at": "near k = (0.05, 0.01, −0.39)", "conduction_bottom_at": "near k = (0.33, 0.5, −0.48)", "valence_spin_splitting_meV": 9, "conduction_spin_splitting_meV": 8}, "structure": {"cell": {"a": 6.179, "b": 3.786, "c": 6.551, "beta": 89.97}, "sites": [["Sn", "1a", 0, 0, 0], ["Sn", "1b", 0.0035, 0.5, 0.4957], ["Se", "1a", 0.2595, 0, 0.3298], ["Se", "1a", 0.7449, 0, 0.6635], ["Se", "1b", 0.2568, 0.5, 0.8321], ["S", "1b", 0.7692, 0.5, 0.1662]], "relaxed_in": "r²SCAN+rVV10", "starting_structure": "a calculated one from the Open Quantum Materials Database"}, "ground_state": {"method": "r²SCAN+rVV10", "program": "dft", "energy_above_hull_meV_per_atom": 6, "magnetic_order": "none"}, "notes_on_the_results": {"notes": ["Without the coupling, the valence edge at the zone-boundary point k = (0, 0, 0.5) has three levels within 323 meV. With it, the second pair of levels there lies 252 meV lower than the first, and the third 400 meV lower. The closest fit to one threefold level has a split-off energy of 170 meV. That doesn't count as a value, since levels so far apart may be unrelated, and fit by chance.", "Without the coupling, the conduction edge isn't a threefold level that lies clear of the other bands, so it gets no split-off energy.", "Spins at the valence edge: the band's two branches lie 9.3 meV apart. The edge lies 0.123 Å⁻¹ from the zone-boundary point k = (0, 0, 0.5), where time reversal makes them meet, and 5.5 meV higher than the band there. Near that point they part by 2αk, with α of 0.32 eV Å along [0 1 0] and next to nothing across it. But the edge lies in a direction in which they part far less, so it has been moved by something else, and no linear coefficient describes it.", "Spins at the conduction edge: the band's two branches lie 8.0 meV apart. The edge lies 0.171 Å⁻¹ from the zone-boundary point k = (0.5, 0.5, 0.5), where time reversal makes them meet, and 68 meV lower than the band there. That is more than the splitting, so the edge has been moved by something else, and no linear coefficient describes it. Close to that point the band's branches part by 2αk, with α of 0.10 eV Å along [0 1 0] and next to nothing across it, which doesn't count as the edge's.", "The remaining notes are on the crystal's structure and ground state.", "At its size, the gap in r²SCAN+rVV10 is typically 20 to 40% too narrow, by our tests, and can be under half the real one."]}, "run_times": {"this_property": ["r²SCAN single point, 2 runs (6 atoms): 9 s (60 k-points) and 20 s (224 k-points) on 4 vCPUs (AMD EPYC).", "r²SCAN single point with band energies, 5 runs (6 atoms, 60 k-points): from 10 s (bands at 10 k-points) to 16 s (bands at 118 k-points) on 4 vCPUs (AMD EPYC), summing to 60 s.", "r²SCAN+SOC single point with band energies (6 atoms, 60 k-points, with a search for the band edges over many further k-points): 19 s on 16 vCPUs (AMD EPYC).", "Together these used 11 vCPU-minutes."]}}